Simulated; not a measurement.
{"material": "amorphous Al₅₇Si₁₉Lu₁₅Ba₉ oxide", "family": "amorphous high-κ oxides", "design": {"base": "Al", "second": "Ba", "second_percent": 9, "third": "Lu", "third_percent": 15, "fourth": "Si", "fourth_percent": 19, "nitrogen": 0}, "nominal_atomic_percent": {"Al": 22.35, "Ba": 3.53, "Lu": 5.88, "O": 60.78, "Si": 7.45}, "method": "One cell of this glass, which learned potentials quenched from the melt and DFT then relaxed. One cell's values scatter about the glass's. Springs kept the hot anions from pairing. So fast a quench leaves more disorder than a real glass has, and the composition may really crystallise or unmix. VASP then calculated the cells in r²SCAN+rVV10 at one k-point, without spin. A cell counts as relaxed if no force is over 0.15 eV/Å. A learned potential proposes how the ions follow a strain or a field, and directions in which it slides are pinned. That can leave one cell's modulus a fifth too high. The moduli are Voigt's averages, an upper bound. Neighbours are counted within 1.32 times the cation's usual distance to its three nearest anions, and their means are over the cations. The mean bond length averages each kind of bond's median. The formation energy is from the elements' crystals and molecules, whose runs had their own cutoff and k-meshes, with no correction. The electrons' responses are plain r²SCAN's. The spectrum is of independent electrons on a finer mesh, with the empty bands raised by HSE06's shift. Tauc's line is fitted where α is 30,000 to 200,000 per cm, and no gap is given where it ends well below the cells' lowest transitions. The index is at 633 nm, from ε∞ in a finite field, with that spectrum's dispersion.", "check_against_measurements": {"summary": "Against measurements on dense films and bulk glasses of oxides and oxynitrides, this method's mean error, and its root-mean-square error in a change, were: density 1% low and 5% (45 cases); Young's modulus 18% low and 21% (29 cases); index 1% high and 3% (34 cases); dielectric constant κ 3% low and 37% (76 cases); Tauc gap 13% low and 23% (31 cases, and 1 with no value). Over amorphous materials of all sorts, they were 1% high and 2% for 50 bond lengths, and 1% high and 13% for 53 coordination numbers. No formation energy or thermal conductivity was compared.", "properties": {"density": {"bar": "met", "least_change_taken_as_resolved": "12%"}, "Young's modulus": {"bar": "missed, with an error in a change of 21% (23% among films), against a bar of 11% and 64% for predicting no change", "least_change_taken_as_resolved": "26%"}, "refractive index": {"bar": "missed, with an error in a change of 4.1% among films, against a bar of 3.5% and 19% for predicting no change", "least_change_taken_as_resolved": "7%"}, "dielectric constant κ": {"bar": "missed, with an error in a change of 37% (45% among films), against a bar of 15% and 90% for predicting no change", "least_change_taken_as_resolved": "57%"}, "Tauc gap": {"bar": "missed, with an error in a change of 23%, against a bar of 9% and 39% for predicting no change", "least_change_taken_as_resolved": "26%"}, "mean bond length": {"bar": "missed, with an error in a change of 2.7% among films, against a bar of 2% and 22% for predicting no change", "least_change_taken_as_resolved": "4%"}, "mean coordination number": {"bar": "missed, with an error in a change of 13% (15% among films), against a bar of 10% and 69% for predicting no change", "least_change_taken_as_resolved": "17%"}}}, "atoms_in_the_cell": {"Al": 23, "Ba": 3, "Lu": 5, "O": 61, "Si": 8}, "density_g_per_cm3": 4.081, "youngs_modulus_gpa": 110.034, "mean_coordination": 4.846, "mean_bond_length_angstrom": 1.986, "formation_energy_ev_per_atom": -3.25, "static_dielectric_constant": 8.52, "refractive_index": 1.682, "tauc_gap_ev": 5.779, "bulk_modulus_gpa": 77.804, "shear_modulus_gpa": 43.516, "electronic_dielectric_constant": 2.783, "hse06_gap_between_levels_at_gamma_ev": 5.112, "failures": [], "structure_from_the_learned_potential": {"cubic_cell_side_angstrom": 10.828, "positions_angstrom": {"Al": [[3.997, 6.856, 4.813], [7.697, 10.612, 9.647], [5.487, 8.577, 9.348], [8.737, 4.738, 4.41], [3.909, 3.686, 5.117], [4.607, 4.51, 2.44], [3.343, 1.227, 3.525], [1.207, 2.562, 3.988], [2.542, 8.625, 10.181], [9.72, 6.685, 2.035], [2.472, 3.179, 1.354], [1.382, 2.282, 9.92], [9.218, 1.967, 10.652], [10.191, 7.478, 4.999], [0.171, 5.453, 6.717], [6.485, 2.737, 3.735], [2.721, 4.063, 7.89], [7.732, 4.556, 1.351], [5.335, 3.039, 10.686], [8.458, 9.497, 4.401], [7.675, 1.416, 7.65], [10.682, 4.228, 1.451], [6.781, 9.251, 6.862]], "Ba": [[3.775, 0.567, 7.101], [1.161, 9.441, 2.675], [10.673, 10.465, 7.702]], "Lu": [[5.371, 9.743, 3.642], [8.159, 6.24, 8.5], [0.742, 5.897, 9.717], [4.631, 5.693, 10.158], [7.268, 8.194, 0.904]], "O": [[0.556, 7.251, 6.429], [10.149, 5.239, 8.24], [8.682, 0.867, 1.124], [5.101, 1.354, 0.025], [1.985, 9.519, 6.849], [4.527, 6.135, 1.623], [6.598, 4.245, 0.02], [1.138, 3.633, 2.562], [6.797, 4.812, 7.754], [5.272, 2.678, 4.864], [8.95, 1.466, 6.473], [8.275, 7.673, 4.325], [10.666, 1.547, 9.807], [3.686, 2.868, 2.722], [7.496, 7.552, 6.778], [10.825, 5.899, 0.897], [9.342, 4.82, 2.769], [5.315, 9.201, 7.737], [4.048, 5.179, 4.132], [3.384, 10.229, 10.203], [9.972, 9.27, 5.235], [4.005, 3.981, 0.69], [2.687, 8.0, 1.062], [6.621, 7.18, 9.746], [3.52, 7.93, 3.477], [8.104, 3.011, 4.48], [2.486, 1.625, 0.397], [9.211, 9.878, 9.948], [4.088, 7.719, 9.847], [10.721, 7.274, 3.367], [9.173, 3.517, 0.672], [7.642, 10.462, 7.85], [6.436, 9.713, 10.353], [1.582, 1.034, 3.249], [6.967, 9.93, 5.258], [5.645, 7.575, 4.88], [9.003, 0.627, 3.87], [10.553, 2.674, 4.845], [4.873, 3.607, 9.098], [9.797, 7.423, 9.56], [7.713, 9.718, 2.696], [2.61, 2.536, 5.031], [0.817, 9.164, 10.585], [9.547, 8.37, 1.208], [6.622, 1.192, 2.898], [4.031, 0.057, 4.633], [1.778, 7.705, 8.694], [2.75, 5.224, 9.213], [8.002, 6.308, 1.402], [3.178, 7.157, 6.292], [2.24, 2.439, 8.433], [7.97, 1.548, 9.423], [5.358, 8.519, 1.81], [1.132, 3.737, 0.106], [3.872, 0.11, 2.046], [4.258, 4.067, 6.838], [9.801, 5.658, 5.451], [1.624, 4.604, 6.665], [6.377, 4.037, 2.556], [7.201, 5.414, 4.938], [6.202, 2.211, 7.344]], "Si": [[1.986, 7.931, 7.061], [7.108, 6.968, 5.234], [3.988, 7.639, 1.925], [8.002, 0.489, 2.49], [9.197, 1.887, 4.952], [3.774, 0.531, 0.465], [5.663, 3.704, 7.681], [10.117, 8.678, 10.532]]}}, "structure_relaxed_by_dft": {"cubic_cell_side_angstrom": 10.814, "positions_angstrom": {"Al": [[3.987, 6.846, 4.798], [7.647, 10.615, 9.64], [5.457, 8.582, 9.332], [8.715, 4.72, 4.404], [3.881, 3.684, 5.107], [4.596, 4.503, 2.43], [3.333, 1.233, 3.532], [1.204, 2.573, 3.974], [2.537, 8.633, 10.16], [9.728, 6.676, 2.061], [2.474, 3.178, 1.34], [1.381, 2.257, 9.902], [9.204, 1.978, 10.637], [10.176, 7.453, 5.019], [0.169, 5.42, 6.705], [6.463, 2.731, 3.729], [2.699, 4.034, 7.858], [7.727, 4.567, 1.342], [5.351, 3.034, 10.679], [8.454, 9.48, 4.398], [7.692, 1.416, 7.634], [10.671, 4.225, 1.446], [6.781, 9.246, 6.852]], "Ba": [[3.784, 0.579, 7.081], [1.158, 9.429, 2.692], [10.658, 10.416, 7.718]], "Lu": [[5.359, 9.733, 3.625], [8.155, 6.235, 8.503], [0.76, 5.887, 9.713], [4.663, 5.677, 10.117], [7.292, 8.22, 0.881]], "O": [[0.554, 7.221, 6.439], [10.146, 5.203, 8.238], [8.665, 0.925, 1.147], [5.132, 1.352, 0.068], [1.984, 9.508, 6.835], [4.478, 6.113, 1.604], [6.601, 4.266, 10.813], [1.14, 3.633, 2.544], [6.725, 4.854, 7.755], [5.242, 2.678, 4.849], [8.974, 1.464, 6.471], [8.259, 7.655, 4.306], [10.649, 1.519, 9.807], [3.675, 2.868, 2.716], [7.495, 7.55, 6.765], [0.021, 5.897, 0.92], [9.322, 4.811, 2.763], [5.308, 9.197, 7.715], [4.038, 5.173, 4.122], [3.394, 10.227, 10.176], [9.944, 9.238, 5.269], [4.011, 3.962, 0.676], [2.667, 8.014, 1.053], [6.612, 7.2, 9.727], [3.511, 7.921, 3.465], [8.079, 2.997, 4.475], [2.499, 1.623, 0.389], [9.122, 9.845, 10.022], [4.07, 7.708, 9.828], [10.73, 7.244, 3.4], [9.164, 3.539, 0.648], [7.649, 10.447, 7.847], [6.374, 9.73, 10.334], [1.571, 1.043, 3.233], [6.965, 9.92, 5.251], [5.629, 7.561, 4.879], [9.002, 0.621, 3.878], [10.529, 2.715, 4.811], [4.87, 3.534, 9.079], [9.796, 7.42, 9.572], [7.727, 9.706, 2.685], [2.603, 2.509, 5.023], [0.814, 9.202, 10.537], [9.592, 8.354, 1.253], [6.604, 1.175, 2.922], [4.009, 0.053, 4.636], [1.772, 7.706, 8.687], [2.761, 5.204, 9.163], [8.01, 6.315, 1.389], [3.171, 7.137, 6.282], [2.225, 2.415, 8.406], [7.956, 1.559, 9.412], [5.359, 8.484, 1.792], [1.131, 3.726, 0.089], [3.871, 0.099, 2.053], [4.239, 4.04, 6.828], [9.764, 5.642, 5.462], [1.62, 4.569, 6.615], [6.373, 4.026, 2.536], [7.182, 5.395, 4.934], [6.237, 2.222, 7.289]], "Si": [[1.983, 7.915, 7.054], [7.094, 6.954, 5.225], [3.973, 7.627, 1.908], [7.994, 0.498, 2.502], [9.193, 1.892, 4.946], [3.789, 0.53, 0.472], [5.648, 3.687, 7.663], [10.111, 8.68, 10.551]]}}, "run_times": ["melt and quench on the learned potential PET-MAD-S 1.6 (with VASP's single points, to correct its pressure), 6 runs (97 to 100 atoms): 5,045 to 8,694 s each on 4 vCPUs (AMD EPYC).", "r²SCAN+rVV10 relaxation in VASP, 6 runs (97 to 100 atoms): 695 to 1,585 s each on 16 vCPUs (AMD EPYC, Intel Xeon).", "r²SCAN response to a field in VASP, 4 runs (99 to 100 atoms): 1,557 to 2,490 s each on 16 vCPUs (AMD EPYC).", "r²SCAN+rVV10 force constants in VASP, 4 runs (99 to 100 atoms): 661 to 1,089 s each on 16 vCPUs (AMD EPYC, Intel Xeon).", "r²SCAN+rVV10 elastic constants in VASP, 6 runs (97 to 100 atoms): 758 to 1,452 s each on 16 vCPUs (AMD EPYC, Intel Xeon).", "HSE06 levels in VASP, 4 runs (99 to 100 atoms): 201 to 259 s each on 16 vCPUs (AMD EPYC, Intel Xeon).", "r²SCAN optical spectrum in VASP, 4 runs (99 to 100 atoms): 340 to 765 s each on 16 vCPUs (AMD EPYC, Intel Xeon)."]}